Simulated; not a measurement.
{"formula": "SrCeV2O8", "space_group": "I-4m2", "property": "band gap", "method": {"name": "HSE06, without phonons or spin–orbit coupling, but for the values that name the coupling", "program": "dft", "known_error": "In our three tests on gaps that end in an empty f level, HSE06 without spin–orbit coupling lay 0 to 1.1 eV above the measured optical gap."}, "notes": ["The change that spin–orbit coupling makes to the gap is from HSE06 made self-consistent with it.", "Coordinates of k are in the reciprocal axes of the conventional cell."], "values": {"band_gap_eV": 3.07, "gap_type": "indirect, but nearly direct", "valence_top_at": "Γ", "conduction_bottom_at": "zone-boundary point k = (0.5, 0.5, 0)", "least_direct_gap_eV": 3.08, "least_direct_gap_at": "Γ", "band_gap_with_spin_orbit_eV": 2.93, "gap_type_with_spin_orbit": "direct", "conduction_bottom_with_spin_orbit_at": "Γ", "least_direct_gap_with_spin_orbit_eV": 2.93}, "structure": {"cell": {"a": 7.351, "c": 6.404}, "sites": [["Sr", "2a", 0, 0, 0], ["Ce", "2c", 0, 0.5, 0.25], ["V", "2b", 0, 0, 0.5], ["V", "2d", 0, 0.5, 0.75], ["O", "8i", 0.1873, 0, 0.6594], ["O", "8i", 0.328, 0, 0.0711]], "relaxed_in": "r²SCAN", "starting_structure": "a calculated one, made by putting other elements into a structure from the Materials Project or the Crystallography Open Database and relaxing it with the learned potential PET-OMat"}, "ground_state": {"method": "r²SCAN", "program": "dft", "energy_above_hull_meV_per_atom": 0, "band_gap_eV": 1.82, "magnetic_order": "none"}, "run_times": {"this_property": ["HSE06 single point with band energies (12 atoms, 45 k-points, bands at 6 k-points): 5.8 min on 16 vCPUs (Intel Xeon).", "r²SCAN+SOC single point with band energies (12 atoms, 32 k-points, with a search for the band edges over many further k-points): 15 s on 16 vCPUs (Intel Xeon).", "HSE06+SOC single point with band energies (12 atoms, 45 k-points, bands at 2 k-points): 28 min on 16 vCPUs (Intel Xeon).", "Together these used 9.1 vCPU-hours."]}}